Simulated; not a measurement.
{"series": "Rh(cyclo[CCHCHCHCH])(C2H4)2*, on the clean faces of conductors", "what_changes": "the face", "about": "These values are gathered from the members' own records, and the series may have further members that aren't given here. A pair of members is compared in the methods that have both. The methods disagree on it if two put it in opposite orders, each by more than any stated margin, and it's otherwise too close to tell if one is within that margin. Signs are counted likewise. A percentage is null where the mean size is within the margin. Agreement between methods doesn't show that they're right.", "quantities": [{"quantity": "the energy of Rh(solid) + 9 CH4(g) → Rh(cyclo[CCHCHCHCH])(C2H4)2* + 12 H2(g), in eV", "methods_and_checks": ["Plane-wave PAW DFT. rev-vdW-DF2 made the structures and vibrations, from starts that learned potentials proposed, and r²SCAN+rVV10, optB88-vdW and RPBE are single points on those structures. optB88-vdW is close kin to rev-vdW-DF2, so their agreement shows little, and RPBE has no dispersion, so it binds large fragments too weakly. A star marks what is adsorbed. Each fragment is alone in its cell on a clean face, where a film that grows is crowded and rough. Energies are electronic, with no zero-point energy unless they say so. Against 9 binding energies of H, O and small molecules on Ru, Rh and Ir, derived from measurements, the mean absolute error was 0.33 eV (29% of the mean size) in rev-vdW-DF2, 0.49 (43%) in r²SCAN+rVV10, 0.33 (29%) in optB88-vdW and 0.29 (25%) in RPBE. In rev-vdW-DF2, all of them were too strong. RPBE's error is mostly that of NH₃ and two alkanes, which it binds too weakly or not at all. In rev-vdW-DF2, 7 differences between them of over 0.2 eV (0.61 on average) were 25% off, and 100% had the right sign. So rev-vdW-DF2 missed our pass mark (0.2 eV and 25%, with differences under 50% off and 85% right in sign). Trends between faces are barely tested. No measured case had a halogen, a precursor or a large ligand, or was on Mo or a compound. In all 26 whole reactions that were checked against tabulated enthalpies (of metal halides, carbonyls and RuO₄), all four methods put the way from the gaseous precursor to the film too far uphill, by a mean 1.6 to 1.9 eV a molecule (47% to 57% of the mean size). Their spread doesn't show this error, and how it's shared among the steps is unknown."], "members": [{"member": "MnP-type RhSi(011)", "note": "It has a ring that lies on the slab, and holds its Rh by only one carbon, so it's well on the way to splitting.", "rev-vdW-DF2": 8.67, "r²SCAN+rVV10": 9.63, "optB88-vdW": 8.65, "RPBE": 11.69}, {"member": "Rh(100)", "note": "It has a ring that lies on the slab, and holds its Rh by only one carbon, so it's well on the way to splitting.", "rev-vdW-DF2": 6.88, "r²SCAN+rVV10": 7.47, "optB88-vdW": 6.95, "RPBE": 10.34}, {"member": "Rh(111)", "note": "It has a ring that lies on the slab, and holds its Rh by only one carbon, so it's well on the way to splitting.", "rev-vdW-DF2": 7.77, "r²SCAN+rVV10": 8.42, "optB88-vdW": 7.8, "RPBE": 11.08}, {"member": "Rh(211)", "note": "It has a ring that lies on the slab, and holds its Rh by only one carbon, so it's well on the way to splitting.", "rev-vdW-DF2": 6.57, "r²SCAN+rVV10": 7.14, "optB88-vdW": 6.71, "RPBE": 10.09}, {"member": "RhAl(110)", "note": "It has a ring that lies on the slab, and holds its Rh by only one carbon, so it's well on the way to splitting.", "rev-vdW-DF2": 9.07, "r²SCAN+rVV10": 9.91, "optB88-vdW": 9.03, "RPBE": 12.07}], "agreement": {"margin": 0.05, "all methods but RPBE": {"on_each_member's_sign": {"agree": 5, "disagree": 0}, "on_each_pair's_order": {"agree": 10, "disagree": 0}}, "all methods": {"on_each_member's_sign": {"agree": 5, "disagree": 0}, "on_each_pair's_order": {"agree": 10, "disagree": 0}}, "r²SCAN+rVV10 against rev-vdW-DF2": {"on_each_member's_sign": {"agree": 5, "disagree": 0}, "on_each_pair's_order": {"agree": 10, "disagree": 0}, "mean_difference": 0.722, "mean_absolute_difference_as_percent_of_the_mean_size": 9.3, "mean_absolute_difference_in_changes_between_members_as_percent_of_their_mean_size": 15.2}, "optB88-vdW against rev-vdW-DF2": {"on_each_member's_sign": {"agree": 5, "disagree": 0}, "on_each_pair's_order": {"agree": 10, "disagree": 0}, "mean_difference": 0.036, "mean_absolute_difference_as_percent_of_the_mean_size": 0.8, "mean_absolute_difference_in_changes_between_members_as_percent_of_their_mean_size": 6.6}, "RPBE against rev-vdW-DF2": {"on_each_member's_sign": {"agree": 5, "disagree": 0}, "on_each_pair's_order": {"agree": 10, "disagree": 0}, "mean_difference": 3.26, "mean_absolute_difference_as_percent_of_the_mean_size": 41.9, "mean_absolute_difference_in_changes_between_members_as_percent_of_their_mean_size": 21.8}}}]}